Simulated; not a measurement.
{"formula": "Ag2HgGeS4", "space_group": "I-42m", "property": "dielectric response", "method": {"name": "r²SCAN perturbation theory, at 0 K", "program": "dft"}, "notes": ["In our tests on crystals that have gaps under 1.5 eV and no Pb or Bi, the electronic permittivity was up to 40% off.", "The indices and the reflectance, at normal incidence, hold well below the gap and above the vibrations, and the polarisability is by Clausius and Mossotti's relation. A single permittivity is a mean over directions, and the single index and the reflectance follow from the mean electronic permittivity. The principal indices are listed lowest first, and the birefringence is their spread.", "Tensors have x along a and y in the plane of a and b, and a Born tensor is that of the atom at its site's listed position, with a row for each direction of the field.", "The listed frequencies are harmonic, at Γ and transverse, with each degenerate set given once. Stability away from Γ wasn't calculated.", "The static permittivity is for a cell that keeps its shape, so it leaves out any part from a piezoelectric strain.", "The values leave out spin–orbit coupling.", "The remaining notes are on the crystal's structure and ground state.", "r²SCAN puts Cu's and Ag's filled d levels too high, so such a compound's gap is typically 0.6 to 1.1 eV too narrow, and can close."], "caution": "Some of these results are doubtful; see the notes after them.", "values": {"static_permittivity": 14.1, "electronic_permittivity": 7.87, "ionic_permittivity": 6.21, "refractive_index": 2.81, "principal_refractive_indices": [2.759, 2.829, 2.829], "birefringence": 0.071, "reflectance_below_the_gap": 0.225, "electronic_polarisability_Å3_per_formula_unit": 30.8, "static_permittivity_tensor": [[15.8, 0, 0], [0, 15.8, 0], [0, 0, 10.6]], "electronic_permittivity_tensor": [[8.0, 0, 0], [0, 8.0, 0], [0, 0, 7.61]], "born_charges_e": [{"site": "Ag", "mean": 1.17, "tensor": [[1.12, -0.15, 0], [0.15, 1.12, 0], [0, 0, 1.26]]}, {"site": "Hg", "mean": 2.71, "tensor": [[3.14, 0, 0], [0, 3.14, 0], [0, 0, 1.85]]}, {"site": "Ge", "mean": 2.97, "tensor": [[3.24, 0, 0], [0, 3.24, 0], [0, 0, 2.43]]}, {"site": "S", "mean": -2.0, "tensor": [[-2.15, -0.93, 0.37], [-0.93, -2.15, 0.37], [0.19, 0.19, -1.7]]}], "infrared_active_frequencies_cm-1": [22, 43, 60, 119, 131, 214, 234, 248, 349, 371], "permittivity_that_each_adds": [1.56, 0.31, 0.24, 1.68, 0.28, 0.49, 0.52, 0.22, 0.72, 0.18], "other_optical_frequencies_cm-1": [46, 228, 267, 268, 345], "highest_polar_longitudinal_frequency_cm-1": 385}, "structure": {"cell": {"a": 5.627, "c": 11.701}, "sites": [["Ag", "4d", 0, 0.5, 0.25], ["Hg", "2a", 0, 0, 0], ["Ge", "2b", 0, 0, 0.5], ["S", "8i", 0.2232, 0.2232, 0.3837]], "relaxed_in": "r²SCAN", "starting_structure": "a calculated one from the Alexandria database"}, "ground_state": {"method": "r²SCAN", "program": "dft", "energy_above_hull_meV_per_atom": 11, "magnetic_order": "none"}, "notes_on_the_results": {"notes": ["The least direct gap is only 0.55 eV in r²SCAN, whose gaps are usually too narrow, so the electronic permittivity and the figures that follow from it may be too large. In our tests r²SCAN's ε∞ was 7% above measurement in GaAs, but 29% in Cu₂O, whose band edge has d states.", "Of the 6.21 that the ions add to the mean permittivity, 1.68 comes from the vibration at 119 cm⁻¹ (kinetic energy 30% Ge, 29% S, 22% Ag and 18% Hg), 1.56 from that at 22 cm⁻¹ (46% Ag and 45% Hg) and 0.72 from that at 349 cm⁻¹ (71% S and 29% Ge). The polar vibrations' mean frequency, weighted by what each adds and taken over inverse squares, is 41 cm⁻¹.", "The lowest optical vibration's kinetic energy is 46% Ag and 45% Hg, and the highest one's 67% S and 33% Ge.", "The remaining notes are on the crystal's structure and ground state.", "The crystal lies 11 meV per atom above another structure of this formula, one from the Materials Project in space group Pc."], "on_the_method": {"known_error": "In our tests against measurements, in r²SCAN, electronic permittivities over 5, in transition metals' compounds, were typically 16% too high (12 crystals), and static ones under 20 in those compounds were 13% off (10, mostly measured at room temperature)."}}, "run_times": {"this_property": ["r²SCAN DFPT Γ-point phonons, permittivity and Born charges with their ground state (8 atoms, 200 k-points, further k-points of its own for the field's response): 83 s on 16 vCPUs (AMD EPYC).", "r²SCAN DFPT Γ-point phonons with their ground state (8 atoms, 864 k-points): 96 s on 16 vCPUs (AMD EPYC).", "Together these used 48 vCPU-minutes."]}}